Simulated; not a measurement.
{"formula": "Na3Sc2SbSe6", "space_group": "C2/m", "property": "spin–orbit splittings at the band edges", "method": {"name": "r²SCAN with spin–orbit coupling", "program": "dft", "known_error": "In our tests on 11 semiconductors with no atom heavier than tellurium, r²SCAN's split-off energies were typically 5% under the measured ones (in Carrier and Wei, arXiv:cond-mat/0403409), while its gaps are usually too narrow, and its spin splittings have had only one test against measurement (Sakano et al., arXiv:1205.3005)."}, "notes": ["The bands, and so the gap, were made self-consistent with spin–orbit coupling, with no atom moved.", "The crystal has an inversion, which with time reversal keeps every level twofold, so no band's spins are split.", "Coordinates of k are in the reciprocal axes of the conventional cell.", "The remaining notes are on the crystal's structure and ground state.", "The gap in r²SCAN is typically 20 to 30% too narrow, by our tests."], "values": {"r²SCAN_gap_without_the_coupling_eV": 1.9, "r²SCAN_gap_with_the_coupling_eV": 1.88, "valence_top_at": "near k = (0.21, 0.19, 0.19)", "conduction_bottom_at": "zone-boundary point k = (0, 1, 0)", "valence_spin_splitting_meV": 0, "valence_spin_splitting_coefficient_α_eV_Å": 0, "conduction_spin_splitting_meV": 0, "conduction_spin_splitting_coefficient_α_eV_Å": 0}, "structure": {"cell": {"a": 6.943, "b": 12.032, "c": 7.265, "beta": 108.65}, "sites": [["Na", "2a", 0, 0, 0], ["Na", "4g", 0, 0.3381, 0], ["Sc", "4h", 0, 0.1674, 0.5], ["Sb", "2d", 0, 0.5, 0.5], ["Se", "4i", 0.2283, 0, 0.7217], ["Se", "8j", 0.2472, 0.3272, 0.7225]], "relaxed_in": "r²SCAN", "starting_structure": "a calculated one from the Alexandria database"}, "ground_state": {"method": "r²SCAN", "program": "dft", "energy_above_hull_meV_per_atom": 12, "magnetic_order": "none"}, "notes_on_the_results": {"notes": ["Without the coupling, neither edge is a threefold level that lies clear of the other bands, so no split-off energy is given."]}, "run_times": {"this_property": ["r²SCAN+SOC single point with band energies (12 atoms, 36 k-points, with a search for the band edges over many further k-points): 50 s on 16 vCPUs (Intel Xeon)."]}}